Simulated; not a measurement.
{"formula": "Bi2O2(SeO3)", "space_group": "Aem2", "property": "relaxed structure and ground state", "method": {"name": "r²SCAN", "program": "dft", "spin_orbit_shift_from": {"band gap": "r²SCAN+SOC", "formation energy": "r²SCAN+SOC"}, "in_general": "The crystal is relaxed with density functional theory in a plane-wave PAW code, using r²SCAN, a meta-GGA functional, with spin. DFT starts from a learned potential's guess (PET-MAD or PET-OMat) where that lies near the starting structure, and from the starting structure too where the guess goes far. A few collinear magnetic orders are tried wherever a moment survives, and the relaxation keeps the starting symmetry unless such an order lowers it. All this is at 0 K, for perfectly ordered crystals, without zero-point energy, spin–orbit coupling, a Hubbard U or long-range dispersion forces.", "caveats": ["The edges weren't searched for, so the gap with spin–orbit coupling may be narrower."]}, "structure": {"cell": {"a": 11.482, "b": 16.387, "c": 5.506}, "sites": [["Bi", "4c", 0.1194, 0.25, 0], ["Bi", "4c", 0.3754, 0.25, 0.4637], ["Bi", "8d", 0.1092, 0.085, 0.4588], ["Se", "8d", 0.3572, 0.0873, 0.9522], ["O", "4a", 0, 0, 0.2474], ["O", "4c", 0.2032, 0.25, 0.3575], ["O", "8d", 0.0126, 0.1616, 0.1878], ["O", "8d", 0.2307, 0.0557, 0.0805], ["O", "8d", 0.2996, 0.1565, 0.7493], ["O", "8d", 0.4186, 0.1483, 0.1676]], "relaxed_in": "r²SCAN", "starting_structure": "a measured one from the Crystallography Open Database", "before_relaxation": {"space_group": "Aem2", "cell": {"a": 11.425, "b": 16.244, "c": 5.487}, "sites": [["Bi", "4c", 0.1211, 0.25, 0], ["Bi", "4c", 0.3767, 0.25, 0.4642], ["Bi", "8d", 0.1106, 0.0854, 0.4611], ["Se", "8d", 0.3582, 0.0867, 0.9544], ["O", "4a", 0, 0, 0.2511], ["O", "4c", 0.2027, 0.25, 0.3631], ["O", "8d", 0.0123, 0.1619, 0.1891], ["O", "8d", 0.2312, 0.0565, 0.0801], ["O", "8d", 0.3046, 0.155, 0.7471], ["O", "8d", 0.4191, 0.1487, 0.1661]]}}, "values": {"volume_Å3_per_atom": 16.19, "density_g_per_cm3": 7.4, "formation_energy_eV_per_atom": -1.202, "cohesive_energy_eV_per_atom": 3.86, "band_gap_eV": 3.43, "least_direct_gap_eV": 3.51, "formation_energy_with_spin_orbit_eV_per_atom": -1.082, "band_gap_with_spin_orbit_eV": 3.03, "magnetic_order": "none"}, "measured": ["Measured at an unlisted temperature: a = 11.425 Å, b = 16.244 Å and c = 5.487 Å (Rademacher et al., Zeitschrift für Kristallographie - New Crystal Structures 216, 29, 2001; COD 8100904). The relaxed volume is 1.7% larger. In the measured cell, the relaxed fractional coordinates put every atom within 0.07 Å of its measured place."], "notes_on_the_results": {"notes": ["Relaxed Bi₂O₂(SeO₃): space group Aem2, 32 atoms in the primitive cell, 16.19 Å³ per atom, 7.40 g/cm³", "Neighbours: Bi1 has 7 O (3 at 2.16 to 2.19 and 4 at 2.71 to 2.92 Å) [BiO₃ trigonal pyramid; 2 more O at 3.46 Å]. Bi2 has 5 O (1 at 2.06, 2 at 2.36 and 2 at 2.38 Å). Bi3 has 8 O at 2.21 to 2.96 Å. Se has 3 O (2 at 1.70 and 1 at 1.72 Å) [SeO₃ trigonal pyramid]. O1 has 4 Bi (2 at 2.21 and 2 at 2.46 Å). O2 has 4 Bi (1 at 2.06, 1 at 2.19 and 2 at 2.96 Å, the nearest two 133° apart). O3 has 4 Bi (3 at 2.16 to 2.26 and 1 at 2.71 Å). O4 has 1 Se at 1.70 Å and 2 Bi at 2.55 and 2.78 Å. O5 has 1 Se at 1.72 Å and 3 Bi (1 at 2.36, 1 at 2.92 and 1 at 2.95 Å). O6 has 1 Se at 1.70 Å and 1 Bi at 2.38 Å (Se–O–Bi 143°). The shortest Bi–Bi distance is 3.70 Å.", "The strongest bonds, judged by their lengths, form layers, and the shortest contact between those is Bi–O at 3.10 Å.", "Formation energy: −1.202 eV per atom, from rhombohedral Bi (space group R-3m), trigonal Se (space group P3_121) and O₂ molecules.", "Magnetism: no moments survive from a start with parallel spins.", "Band gap (r²SCAN): 3.43 eV, indirect, from a point near k = (0.5, 1, 0.17) to the zone-boundary point k = (0.5, 0, 0). The least direct gap is 3.51 eV, at the zone-boundary point k = (0.5, 1, 0). Here k is in the reciprocal axes of the conventional cell.", "Band gap in r²SCAN, with spin–orbit coupling: 3.03 eV, against 3.43 eV without it. The edges weren't searched for, so the gap with it may be narrower. With it the least direct gap is 3.11 eV.", "In r²SCAN the coupling raises the formation energy by 0.120 eV per atom, to −1.082."]}, "run_times": {"this_calculation": ["The learned potential PET-MAD, first guess at the structure, which DFT may not use (32 atoms): 16 s on 4 vCPUs (AMD EPYC).", "r²SCAN single point, 2 runs (32 atoms): 16 s (12 k-points) and 52 s (16 k-points, spin-polarised) on 4 vCPUs (AMD EPYC).", "r²SCAN relaxation, 2 runs (32 atoms): 30 s (16 k-points, 8 steps) and 52 s (96 k-points, 2 steps) on 16 vCPUs (Intel Xeon).", "r²SCAN single point with band energies, 2 runs (32 atoms, 16 k-points): 16 s (bands at 29 k-points) and 41 s (bands at 21 k-points) on 16 vCPUs.", "r²SCAN single point with band energies (32 atoms, 16 k-points, bands at 6 k-points): 28 s on 4 vCPUs (AMD EPYC).", "r²SCAN+SOC single point with band energies (32 atoms, 12 k-points, bands at 11 k-points): 58 s on 16 vCPUs (Intel Xeon).", "Together these used 60 vCPU-minutes."]}}